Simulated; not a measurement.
{"formula": "CoSeO3·2H2O", "space_group": "P2_1/c", "property": "electronic permittivity and Born charges", "method": {"name": "HSE06 perturbation theory, with the ions held, on the structure from r²SCAN+U (U = 2.3 eV on Co), in its magnetic order", "program": "dft", "known_error": "In our tests of HSE06 on 15 magnetic insulators, beside four in which it gave no value or didn't finish, the electronic permittivity was typically 6% from the measured one, and no crystal's mean error was much over 10%, except in two compounds of Eu, whose values were 20 and 51% too high, but no tested crystal was molecular or hydrogen-bonded."}, "notes": ["The indices and the reflectance, at normal incidence, hold well below the gap and above the vibrations, and the polarisability is by Clausius and Mossotti's relation. A single permittivity is a mean over directions, and the single index and the reflectance follow from the mean electronic permittivity. The principal indices are listed lowest first, and the birefringence is their spread.", "Tensors have x along a and y in the plane of a and b, and a Born tensor is that of the atom at its site's listed position, with a row for each direction of the field. An element's sites are numbered in the structure's order.", "The structure's stability wasn't tested in HSE06.", "The remaining notes are on the crystal's structure and ground state.", "In our tests on oxides, the gap in r²SCAN with a U missed measured ones by 0.5 eV on average, and was about as often too wide as too narrow.", "r²SCAN+U can choose the wrong magnetic order, or give one to a crystal that really has none."], "values": {"electronic_permittivity": 2.93, "refractive_index": 1.71, "principal_refractive_indices": [1.665, 1.717, 1.754], "birefringence": 0.089, "reflectance_below_the_gap": 0.069, "electronic_polarisability_Å3_per_formula_unit": 10.0, "electronic_permittivity_tensor": [[3.07, 0, 0.05], [0, 2.95, 0], [0.05, 0, 2.78]], "born_charges_e": [{"site": "Co", "mean": 2.3, "tensor": [[2.49, 0.01, 0.08], [-0.08, 2.25, -0.24], [0.02, 0.08, 2.18]]}, {"site": "H1", "mean": 0.62, "tensor": [[1.01, -0.09, -0.27], [-0.23, 0.42, 0.11], [-0.17, 0.04, 0.42]]}, {"site": "H2", "mean": 0.58, "tensor": [[0.71, -0.19, 0.09], [-0.27, 0.62, -0.09], [0.15, -0.09, 0.4]]}, {"site": "H3", "mean": 0.62, "tensor": [[0.59, -0.39, 0.1], [-0.45, 0.9, -0.04], [0.02, 0.08, 0.35]]}, {"site": "H4", "mean": 0.69, "tensor": [[0.25, -0.03, 0], [-0.19, 0.99, 0.54], [-0.15, 0.64, 0.81]]}, {"site": "Se", "mean": 2.59, "tensor": [[2.87, 0.36, 0.38], [0.37, 2.51, -0.75], [0.37, -0.79, 2.38]]}, {"site": "O1", "mean": -1.7, "tensor": [[-1.37, -0.27, -0.13], [-0.33, -2.17, -0.45], [-0.28, -0.98, -1.55]]}, {"site": "O2", "mean": -1.68, "tensor": [[-2.2, -0.32, 0.73], [-0.66, -1.61, 0.59], [0.52, 0.28, -1.22]]}, {"site": "O3", "mean": -1.14, "tensor": [[-1.26, -0.02, 0.11], [0.15, -1.24, 0.05], [-0.01, 0.11, -0.91]]}, {"site": "O4", "mean": -1.26, "tensor": [[-0.98, -0.07, -0.11], [0, -1.46, -0.13], [0.02, -0.1, -1.35]]}, {"site": "O5", "mean": -1.61, "tensor": [[-2.11, 0.17, -0.98], [-0.08, -1.21, 0.3], [-0.49, 0.41, -1.52]]}]}, "measured": ["Measured: refractive index 1.728 (cobaltomenite, at 589 nm, single value for biaxial crystal)."], "structure": {"cell": {"a": 6.511, "b": 8.72, "c": 9.29, "beta": 125.73}, "sites": [["Co", "4e", 0.1729, 0.1357, 0.0219], ["H", "4e", 0.0917, 0.1285, 0.6476], ["H", "4e", 0.3081, 0.0692, 0.629], ["H", "4e", 0.3057, 0.5173, 0.8009], ["H", "4e", 0.4344, 0.1462, 0.3775], ["Se", "4e", 0.2296, 0.656, 0.3372], ["O", "4e", 0.0841, 0.6694, 0.7649], ["O", "4e", 0.1412, 0.5963, 0.4706], ["O", "4e", 0.1662, 0.1396, 0.582], ["O", "4e", 0.4098, 0.0618, 0.2967], ["O", "4e", 0.4654, 0.2046, 0.0041]], "relaxed_in": "r²SCAN+U (U = 2.3 eV on Co)", "starting_structure": "a measured one from the Crystallography Open Database"}, "ground_state": {"method": "r²SCAN+U", "program": "dft", "energy_above_hull_meV_per_atom": 0, "magnetic_order": "antiferromagnetic"}, "run_times": {"this_property": ["HSE06 single point (88 atoms, 4 k-points, spin-polarised): 3.0 min on 16 vCPUs (Intel Xeon).", "HSE06 DFPT permittivity and Born charges with their ground state (88 atoms, 4 k-points, further k-points of its own for the field's response, spin-polarised): 24 min on 32 vCPUs (Intel Xeon).", "Together these used 13 vCPU-hours."]}}